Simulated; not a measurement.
{"series": "A molecule parts over two of the surface's atoms (the etchant: HCl; the proton's relay: none; the surface: bare wurtzite ZnO(10-10); the atoms to which its halves are drawn: Zn and O; the earlier steps' gas: HCl)", "what_changes": "the number of earlier steps on that atom", "about": "These values are gathered from the members' own records, and the series may have further members that aren't given here. A pair of members is compared in the methods that have both. The methods disagree on it if two put it in opposite orders, each by more than any stated margin, and it's otherwise too close to tell if one is within that margin. Signs are counted likewise. A percentage is null where the mean size is within the margin. Agreement between methods doesn't show that they're right.", "quantities": [{"quantity": "the largest rise on the whole way from the reactants to the products, any desorption included, in eV", "methods_and_checks": ["Plane-wave PAW DFT on slabs in VASP 6.6.1, with no zero-point terms. A learned potential proposed the structures, r²SCAN+rVV10 converged them, and any other method is a single point on those. This sort of step hasn't been checked against measurements. Where 17 saddles from the same search were set against experiments, mostly for small molecules on silicon and metals, r²SCAN+rVV10's energy from the gas was off by 0.38 eV on average (70% of their mean size), and too low in 16. These checks, and any counts of repeated searches, are from calculations in our DFT code, another code. The quickest 26 of 28 steps that were searched afresh in both codes had the same sort of outcome, though in one a search found only a part of the path. Their r²SCAN+rVV10 barriers and other energies differed by a mean 0.018 eV (under 2%), and by at most 0.05 eV but for two reaction energies (0.13 and 0.28 eV), whose searches probably found different products. The other 2 weren't compared. RPBE has no dispersion term, so can put a state that dispersion binds, as it does a large adsorbed molecule, far too high. The methods' agreement is therefore also counted without it."], "members": [{"member": "0", "note": "No saddle was found.", "r²SCAN+rVV10": 0.0}, {"member": "1", "note": "No saddle was found. In its path's product the new halogen lies nearer to a second cation, Zn115.", "r²SCAN+rVV10": 0.0}]}, {"quantity": "the reaction energy, in eV", "methods_and_checks": ["Plane-wave PAW DFT on slabs in VASP 6.6.1, with no zero-point terms. A learned potential proposed the structures, r²SCAN+rVV10 converged them, and any other method is a single point on those. This sort of step hasn't been checked against measurements. Where 17 saddles from the same search were set against experiments, mostly for small molecules on silicon and metals, r²SCAN+rVV10's energy from the gas was off by 0.38 eV on average (70% of their mean size), and too low in 16. These checks, and any counts of repeated searches, are from calculations in our DFT code, another code. The quickest 26 of 28 steps that were searched afresh in both codes had the same sort of outcome, though in one a search found only a part of the path. Their r²SCAN+rVV10 barriers and other energies differed by a mean 0.018 eV (under 2%), and by at most 0.05 eV but for two reaction energies (0.13 and 0.28 eV), whose searches probably found different products. The other 2 weren't compared. RPBE has no dispersion term, so can put a state that dispersion binds, as it does a large adsorbed molecule, far too high. The methods' agreement is therefore also counted without it."], "members": [{"member": "0", "note": "Its path ends as Cl (on 1 Zn) + H (on 1 O). It's to the lowest product found, which is at another bond or site than the path. The path's own is -2.08 eV in r²SCAN+rVV10.", "r²SCAN+rVV10": -2.23, "HSE06-D3(BJ)": -2.23, "rev-vdW-DF2": -1.98, "RPBE": -1.62}, {"member": "1", "note": "In its path's product the new halogen lies nearer to a second cation, Zn115. Its path ends as *ZnCl–Cl + H (on 1 O), where Cl131 is shared with Zn115.", "r²SCAN+rVV10": -2.04, "HSE06-D3(BJ)": -2.04, "rev-vdW-DF2": -1.81, "RPBE": -1.44}], "agreement": {"margin": 0.03, "all methods but RPBE": {"on_each_member's_sign": {"agree": 2, "disagree": 0}, "on_each_pair's_order": {"agree": 1, "disagree": 0}}, "all methods": {"on_each_member's_sign": {"agree": 2, "disagree": 0}, "on_each_pair's_order": {"agree": 1, "disagree": 0}}, "HSE06-D3(BJ) against r²SCAN+rVV10": {"on_each_member's_sign": {"agree": 2, "disagree": 0}, "on_each_pair's_order": {"agree": 1, "disagree": 0}, "mean_difference": 0.0, "mean_absolute_difference_as_percent_of_the_mean_size": 0.0, "mean_absolute_difference_in_changes_between_members_as_percent_of_their_mean_size": 0.0}, "rev-vdW-DF2 against r²SCAN+rVV10": {"on_each_member's_sign": {"agree": 2, "disagree": 0}, "on_each_pair's_order": {"agree": 1, "disagree": 0}, "mean_difference": 0.24, "mean_absolute_difference_as_percent_of_the_mean_size": 11.2, "mean_absolute_difference_in_changes_between_members_as_percent_of_their_mean_size": 10.5}, "RPBE against r²SCAN+rVV10": {"on_each_member's_sign": {"agree": 2, "disagree": 0}, "on_each_pair's_order": {"agree": 1, "disagree": 0}, "mean_difference": 0.605, "mean_absolute_difference_as_percent_of_the_mean_size": 28.3, "mean_absolute_difference_in_changes_between_members_as_percent_of_their_mean_size": 5.3}}}]}